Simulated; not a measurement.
{"material": "amorphous SiO₂/largely crystalline HfO₂ with an oxide layer of 50% Nb and 50% Ti", "family": "dipole layers between amorphous silica and largely crystalline hafnia", "design": {"dopant": "Nb", "codopant": "Ti", "share": 50}, "added_cations_1e14_per_cm2": {"Nb": 3.63, "Ti": 3.63}, "method": "Learned potentials made this structure. NEP89 quenched the two films, and PET-MAD relaxed them, and then, with every mass set to 25 u, melted the middle of the stack at 5000 K, held it at 3200 K for 4.5 ps, cooled it to 1400 K in 9 ps and then to 100 K, and relaxed it. r²SCAN at 500 eV (PAW, Γ point, dipole correction) then relaxed it for up to 12 steps, towards 0.12 eV/Å. Atoms tagged 0 stayed where the potentials put them, and those tagged 2 moved as one body. The undoped stacks' and crystalline oxides' values were calculated beforehand in the DFT code, with the same PAW files. A threshold shift is the vacuum step of a blank, which is the same stack with a layer of HfO₂, less this stack's.", "check_against_measurements": "This method missed its check: for six elements, differences between mean shifts were 0.32 V off, where 0.25 was allowed and predicting no change gives 0.44. That supports a large change's direction, and not its size. The other quantities are unchecked. No measured shift was compared for Nb. Measured with Ti alone, in other stacks: about +0.25 V for 1 nm of its oxide (Maeng et al., Applied Physics Letters 96, 082905, 2010).", "limits": "There is no silicon channel, gate metal or fixed charge, and the layer was put at the interface by hand. The potentials have no explicit long-range electrostatics. PET-MAD's energies favour large dipoles more than r²SCAN's do, so it probably exaggerates differences between layers. The slab's free faces can set its gap. The melt's height is fixed by an assumed volume for each oxide, which the added thickness mostly repeats.", "note": "This is one small glass. Its step scatters from glass to glass by 0.6 to 1.2 V, depending on the layer, so only the mean of many is a prediction. A state's shares are as the DFT code divides it among the atoms, and another division would give other shares.", "zero_of_the_shifts": "The blank only adds HfO₂ to HfO₂, which should shift nothing, yet its vacuum step lies 0.26 ± 0.05 V from that of the stack with no layer, for an unknown cause. So the zero of these shifts is unsure by about that much, and those from the blank were mostly more negative than the measured ones. This layer's mean shift is negative from the blank and positive from the stack with no layer, so the calculation doesn't show which way it moves a threshold.", "threshold_shift_of_all_cells_V": {"mean": -0.101, "standard_error": 0.06, "cells": 127, "mean_from_the_stack_with_no_layer": 0.162}, "r2SCAN": {"vacuum_step_hafnia_less_silica_eV": -1.133, "slab_gap_eV": 3.127, "highest_filled_state_shares": {"Si": 0.0, "O": 0.94, "Hf": 0.05, "Nb": 0.01, "Ti": 0.0}, "lowest_empty_state_shares": {"Si": 0.01, "O": 0.27, "Hf": 0.02, "Nb": 0.25, "Ti": 0.46}, "threshold_shift_V": -0.134, "largest_force_left_eV_per_angstrom": 0.095, "dopants": {"Nb": {"effective_coordination_number": 4.77, "oxygen_bond_angstrom": 1.916, "share_of_its_oxygens_on_Si": 0.22, "share_of_its_oxygens_on_Hf": 0.44}, "Ti": {"effective_coordination_number": 4.22, "oxygen_bond_angstrom": 1.845, "share_of_its_oxygens_on_Si": 0.18, "share_of_its_oxygens_on_Hf": 0.47}}, "Si_O_Si_bridges": 44, "oxygens_on_one_Si": 8, "O_O_bonds": 0}, "structure_from_the_learned_potentials": {"cell_angstrom": [10.5, 10.5, 29.0], "elements": "Si O Si O O O O O O Si O O Si O O O Si O O O Si O O O Si O O O O O Si O Si Si Si Si Si Si O O O O O Si Si O O O Si O O Si O Si Si O O Si O Si O O O O Si O O O O O Si O O O O Hf O O O O Hf O O Hf O Hf Hf O O O O O Hf O Hf O Hf O Hf Hf Hf O Hf O Hf O Hf O Hf O O Hf O O Hf O Hf O O O O O O Hf Hf Hf Hf O O O O Hf O O O O O O O O O Hf O O O Nb O O O O Ti O Ti O Ti O Nb O Ti O O O O Nb O O Nb O O O", "tags": "11010110011110111000000011111010111100011100100100101001100110111001000112222112122212121111211211121212221122211211221112111221122222221111221211111111111111111111111111", "positions_angstrom": [[8.86, 4.37, 12.53], [9.176, 3.486, 13.871], [9.562, 9.841, 6.315], [0.352, 7.226, 11.566], [8.583, 8.67, 5.707], [9.943, 3.889, 11.423], [2.315, 1.344, 12.068], [3.155, 3.699, 7.87], [9.185, 4.072, 5.61], [3.372, 5.318, 11.295], [2.19, 0.026, 9.709], [0.02, 0.407, 10.936], [7.793, 8.212, 9.58], [2.905, 9.26, 7.602], [3.465, 8.275, 9.969], [6.089, 3.176, 9.99], [2.356, 9.038, 9.089], [1.441, 1.63, 7.306], [7.373, 2.01, 5.789], [2.531, 6.176, 7.32], [7.741, 3.559, 6.241], [5.068, 5.57, 7.6], [2.299, 7.861, 5.379], [6.284, 1.317, 8.061], [1.598, 0.184, 11.21], [1.192, 2.975, 9.592], [9.036, 7.174, 9.662], [4.782, 4.71, 11.782], [8.5, 0.754, 12.307], [8.574, 0.166, 7.332], [6.129, 8.217, 12.339], [7.752, 3.458, 7.897], [3.247, 8.257, 11.581], [7.109, 2.424, 8.986], [5.901, 3.549, 11.567], [8.918, 0.526, 10.737], [7.122, 0.737, 6.804], [2.515, 6.272, 5.702], [0.587, 4.054, 7.325], [6.233, 7.063, 13.472], [8.334, 9.692, 10.008], [3.508, 5.541, 9.711], [2.121, 0.061, 5.401], [1.067, 1.28, 5.737], [10.086, 7.207, 12.968], [4.037, 5.784, 5.225], [10.129, 0.573, 5.402], [0.99, 8.149, 9.218], [3.575, 5.255, 8.154], [0.416, 9.106, 6.826], [7.338, 4.067, 12.108], [7.108, 8.424, 6.406], [9.056, 5.944, 12.88], [5.492, 5.781, 6.039], [1.964, 9.177, 6.276], [6.738, 7.876, 10.821], [4.619, 8.766, 12.196], [1.657, 3.068, 8.042], [7.347, 8.009, 7.965], [0.796, 4.186, 10.594], [0.581, 5.52, 9.686], [6.373, 9.893, 6.246], [3.045, 6.715, 12.023], [2.082, 4.372, 11.583], [0.11, 7.039, 9.986], [0.985, 2.749, 5.028], [1.237, 5.369, 5.154], [8.318, 1.764, 9.869], [6.233, 7.219, 5.773], [6.572, 4.59, 5.713], [0.334, 4.105, 5.725], [6.743, 9.523, 13.091], [0.248, 9.538, 19.802], [2.368, 8.145, 22.152], [0.605, 3.212, 23.967], [4.117, 7.031, 22.439], [5.863, 5.625, 21.953], [0.442, 1.551, 20.341], [1.994, 1.444, 18.373], [7.621, 0.405, 23.904], [6.026, 10.327, 19.815], [4.113, 3.216, 23.965], [0.612, 0.403, 23.91], [4.111, 1.78, 22.44], [3.654, 7.253, 14.729], [0.617, 7.028, 22.445], [9.512, 5.6, 19.855], [7.609, 3.214, 23.963], [7.738, 6.555, 20.1], [9.851, 6.486, 18.047], [7.789, 3.11, 16.646], [2.524, 8.844, 19.116], [9.36, 4.364, 23.54], [2.21, 5.111, 15.701], [5.923, 6.469, 19.049], [2.356, 0.368, 21.955], [9.048, 0.122, 19.913], [4.627, 6.692, 17.366], [7.3, 2.957, 18.627], [2.359, 4.363, 23.54], [2.032, 0.12, 19.936], [5.861, 2.896, 22.145], [0.697, 8.001, 18.59], [4.11, 5.655, 23.906], [0.607, 1.778, 22.438], [4.124, 8.464, 23.967], [5.546, 6.986, 15.369], [0.554, 6.889, 20.29], [5.862, 4.365, 23.534], [7.617, 8.464, 23.965], [5.868, 8.148, 22.144], [3.906, 8.544, 17.637], [9.105, 3.772, 19.101], [9.36, 5.624, 21.96], [2.984, 4.704, 19.929], [4.15, 6.323, 20.111], [9.37, 9.616, 23.536], [9.371, 8.146, 22.152], [3.298, 3.965, 17.889], [3.231, 3.106, 14.266], [6.187, 4.497, 18.822], [0.622, 8.461, 23.972], [1.96, 7.769, 16.922], [3.983, 2.019, 18.386], [0.378, 2.707, 18.587], [7.612, 1.78, 22.434], [5.87, 9.613, 23.535], [7.462, 10.167, 18.197], [4.02, 0.521, 20.017], [5.865, 0.371, 21.953], [7.608, 5.657, 23.912], [7.617, 7.031, 22.44], [4.114, 0.405, 23.909], [2.358, 2.892, 22.155], [9.366, 0.371, 21.949], [2.354, 5.62, 21.957], [4.051, 0.07, 17.346], [4.62, 2.294, 16.382], [3.923, 3.056, 20.212], [7.021, 0.414, 15.539], [0.611, 5.653, 23.917], [2.369, 9.614, 23.541], [5.905, 1.536, 18.583], [9.359, 2.898, 22.147], [9.464, 0.552, 15.11], [8.606, 10.37, 16.74], [5.299, 2.267, 12.349], [9.344, 8.666, 13.065], [8.269, 8.683, 15.484], [5.346, 8.572, 19.091], [5.159, 0.302, 15.819], [7.65, 9.441, 20.562], [3.729, 1.779, 13.158], [7.711, 1.677, 20.291], [8.732, 7.256, 16.643], [2.025, 9.271, 11.97], [9.195, 3.838, 15.717], [7.094, 6.887, 17.154], [2.052, 6.834, 15.295], [1.026, 4.353, 19.572], [9.748, 8.893, 17.401], [0.588, 7.113, 14.22], [9.036, 5.674, 15.682], [8.376, 10.091, 13.801], [4.205, 0.476, 14.307], [9.48, 1.168, 18.035], [3.777, 3.974, 15.884], [5.237, 8.916, 15.985], [5.226, 4.946, 15.384], [0.191, 3.317, 16.636]]}, "structure_after_r2SCAN": {"cell_angstrom": [10.5, 10.5, 29.0], "elements": "Si O Si O O O O O O Si O O Si O O O Si O O O Si O O O Si O O O O O Si O Si Si Si Si Si Si O O O O O Si Si O O O Si O O Si O Si Si O O Si O Si O O O O Si O O O O O Si O O O O Hf O O O O Hf O O Hf O Hf Hf O O O O O Hf O Hf O Hf O Hf Hf Hf O Hf O Hf O Hf O Hf O O Hf O O Hf O Hf O O O O O O Hf Hf Hf Hf O O O O Hf O O O O O O O O O Hf O O O Nb O O O O Ti O Ti O Ti O Nb O Ti O O O O Nb O O Nb O O O", "tags": "11010110011110111000000011111010111100011100100100101001100110111001000112222112122212121111211211121212221122211211221112111221122222221111221211111111111111111111111111", "positions_angstrom": [[8.846, 4.358, 12.48], [9.159, 3.436, 13.795], [9.562, 9.841, 6.315], [0.382, 7.197, 11.547], [8.583, 8.67, 5.707], [9.921, 3.894, 11.363], [2.314, 1.355, 12.046], [3.155, 3.699, 7.87], [9.185, 4.072, 5.61], [3.364, 5.307, 11.293], [2.226, 0.031, 9.7], [0.035, 0.396, 10.894], [7.811, 8.2, 9.566], [2.905, 9.26, 7.602], [3.478, 8.263, 9.954], [6.075, 3.187, 9.957], [2.371, 9.04, 9.088], [1.441, 1.63, 7.306], [7.373, 2.01, 5.789], [2.531, 6.176, 7.32], [7.741, 3.559, 6.241], [5.068, 5.57, 7.6], [2.299, 7.861, 5.379], [6.284, 1.317, 8.061], [1.613, 0.187, 11.189], [1.199, 2.972, 9.588], [9.062, 7.173, 9.634], [4.757, 4.666, 11.779], [8.503, 0.729, 12.276], [8.574, 0.166, 7.332], [6.146, 8.176, 12.31], [7.752, 3.458, 7.897], [3.268, 8.249, 11.566], [7.107, 2.424, 8.98], [5.892, 3.53, 11.537], [8.929, 0.514, 10.707], [7.122, 0.737, 6.804], [2.515, 6.272, 5.702], [0.587, 4.054, 7.325], [6.238, 7.009, 13.427], [8.347, 9.682, 9.982], [3.507, 5.534, 9.71], [2.121, 0.061, 5.401], [1.067, 1.28, 5.737], [10.085, 7.18, 12.934], [4.037, 5.784, 5.225], [10.129, 0.573, 5.402], [1.002, 8.16, 9.211], [3.575, 5.255, 8.154], [0.416, 9.106, 6.826], [7.321, 4.074, 12.063], [7.108, 8.424, 6.406], [9.042, 5.931, 12.832], [5.492, 5.781, 6.039], [1.964, 9.177, 6.276], [6.765, 7.846, 10.802], [4.648, 8.751, 12.165], [1.657, 3.068, 8.042], [7.347, 8.009, 7.965], [0.793, 4.193, 10.572], [0.603, 5.52, 9.649], [6.373, 9.893, 6.246], [3.068, 6.712, 12.022], [2.054, 4.392, 11.585], [0.131, 7.034, 9.965], [0.985, 2.749, 5.028], [1.237, 5.369, 5.154], [8.313, 1.756, 9.856], [6.233, 7.219, 5.773], [6.572, 4.59, 5.713], [0.334, 4.105, 5.725], [6.757, 9.47, 13.077], [0.246, 9.395, 19.749], [2.328, 7.945, 22.087], [0.565, 3.012, 23.902], [4.077, 6.832, 22.374], [5.822, 5.425, 21.888], [0.413, 1.4, 20.273], [1.991, 1.344, 18.31], [7.581, 0.205, 23.839], [6.008, 10.213, 19.742], [4.073, 3.016, 23.9], [0.571, 0.203, 23.845], [4.07, 1.581, 22.375], [3.662, 7.16, 14.722], [0.577, 6.829, 22.38], [9.49, 5.446, 19.791], [7.568, 3.014, 23.898], [7.715, 6.402, 20.052], [9.82, 6.368, 18.002], [7.77, 2.997, 16.581], [2.523, 8.742, 19.045], [9.319, 4.164, 23.475], [2.194, 4.995, 15.634], [5.914, 6.363, 18.998], [2.315, 0.168, 21.89], [9.026, -0.04, 19.852], [4.628, 6.578, 17.309], [7.269, 2.842, 18.554], [2.319, 4.164, 23.475], [2.026, 0.002, 19.86], [5.82, 2.696, 22.08], [0.696, 7.865, 18.55], [4.069, 5.455, 23.841], [0.567, 1.578, 22.373], [4.083, 8.264, 23.902], [5.576, 6.893, 15.324], [0.551, 6.725, 20.227], [5.822, 4.165, 23.469], [7.576, 8.264, 23.9], [5.827, 7.948, 22.078], [3.893, 8.435, 17.551], [9.07, 3.616, 19.072], [9.32, 5.424, 21.894], [2.931, 4.626, 19.846], [4.132, 6.221, 20.06], [9.33, 9.417, 23.471], [9.33, 7.946, 22.087], [3.286, 3.911, 17.821], [3.305, 3.089, 14.197], [6.16, 4.384, 18.72], [0.581, 8.261, 23.907], [1.961, 7.623, 16.883], [3.96, 1.958, 18.34], [0.349, 2.57, 18.521], [7.572, 1.58, 22.369], [5.83, 9.414, 23.47], [7.457, 10.042, 18.129], [4.004, 0.466, 19.987], [5.824, 0.172, 21.888], [7.568, 5.457, 23.847], [7.576, 6.831, 22.374], [4.073, 0.205, 23.844], [2.318, 2.692, 22.09], [9.325, 0.171, 21.884], [2.313, 5.42, 21.892], [4.043, -0.029, 17.309], [4.581, 2.229, 16.33], [3.888, 3.008, 20.145], [7.018, 0.317, 15.502], [0.571, 5.453, 23.852], [2.328, 9.414, 23.476], [5.879, 1.423, 18.483], [9.319, 2.699, 22.082], [9.437, 0.526, 15.087], [8.609, 10.25, 16.686], [5.334, 2.214, 12.298], [9.358, 8.64, 13.012], [8.287, 8.599, 15.433], [5.32, 8.464, 19.01], [5.154, 0.219, 15.793], [7.616, 9.28, 20.48], [3.762, 1.739, 13.123], [7.662, 1.497, 20.209], [8.741, 7.152, 16.591], [2.052, 9.274, 11.947], [9.176, 3.725, 15.651], [7.097, 6.819, 17.115], [2.048, 6.72, 15.25], [0.976, 4.222, 19.498], [9.775, 8.774, 17.343], [0.566, 7.053, 14.199], [9.002, 5.563, 15.628], [8.381, 10.06, 13.759], [4.199, 0.431, 14.28], [9.481, 1.028, 17.979], [3.818, 3.937, 15.844], [5.237, 8.831, 15.915], [5.311, 4.857, 15.342], [0.17, 3.221, 16.582]]}, "run_times": ["melt and quench of 2 cells with the learned potential PET-MAD, 64 runs (170 atoms): 3,146 to 6,176 s each on 4 vCPUs (AMD EPYC, Intel Xeon).", "r²SCAN relaxation, 128 runs (170 atoms): 121 to 944 s each on 16 vCPUs (AMD EPYC, Intel Xeon).", "HSE06 single point, 4 runs (170 atoms): 525 to 1,645 s each on 16 vCPUs (AMD EPYC, Intel Xeon)."]}